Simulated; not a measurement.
{"formula": "Li2TlIO6", "space_group": "R3", "property": "Bader charges", "method": {"name": "r²SCAN, with Bader's analysis of the density", "program": "our DFT code", "known_error": "In our tests on over 100 crystals, our DFT code's and VASP's mean charges of an element differed by 0.01 e in the median, and by about 0.3 e at most, in perchlorates, where our DFT code's match a calculation with all the electrons."}, "notes": ["A Bader charge is not an oxidation state: in a salt it's usually smaller, and in an alloy it also counts how the atoms share the space.", "Our own script averages the atoms' charges, and gives any maximum of the density on a bond between two like atoms of a non-metal or metalloid to those atoms.", "The values leave out spin–orbit coupling.", "The remaining notes are on the crystal's structure and ground state.", "The gap in r²SCAN is typically 20 to 30% too narrow, by our tests."], "structure": {"cell": {"a": 5.224, "c": 14.068}, "sites": [["Li", "3a", 0, 0, 0], ["Li", "3a", 0, 0, 0.4845], ["Tl", "3a", 0, 0, 0.2109], ["I", "3a", 0, 0, 0.6984], ["O", "9b", 0.0134, 0.3125, 0.768], ["O", "9b", 0.0191, 0.7247, 0.6145]], "relaxed_in": "r²SCAN", "starting_structure": "a calculated one from the Alexandria database"}, "values": {"mean_charges_e": {"Li": 0.9, "Tl": 1.73, "I": 3.63, "O": -1.2}, "mean_basin_volumes_Å3": {"Li": 3.0, "Tl": 15.4, "I": 8.6, "O": 13.5}}, "ground_state": {"method": "r²SCAN", "program": "our DFT code", "energy_above_hull_meV_per_atom": 19, "magnetic_order": "none"}, "run_times": {"this_property": ["Our DFT code, r²SCAN single point with Bader charges (10 atoms, 7×7×7 k-mesh): 33 s on 4 vCPUs (Intel Xeon)."]}}